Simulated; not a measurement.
{"formula": "Bi4SiTe7", "space_group": "P-3m1", "property": "band gap", "method": {"name": "HSE06, without phonons or spin–orbit coupling, but for the values that name the coupling", "program": "dft", "known_error": "In our tests on 56 compounds of Tl, Pb or Bi, HSE06 without spin–orbit coupling missed the measured gap by 0.5 eV on average, and was usually too wide."}, "notes": ["The change that spin–orbit coupling makes to the gap is from HSE06 made self-consistent with it.", "In our tests on 16 gaps under 4 eV, HSE06 with the coupling was 0.2 eV narrower than measured on average, and it can be 1 eV narrower in an ionic crystal."], "caution": "Some of these results are doubtful; see the notes after them.", "values": {"band_gap_eV": 0.92, "gap_type": "direct", "valence_top_at": "A", "conduction_bottom_at": "A", "least_direct_gap_eV": 0.92, "band_gap_with_spin_orbit_eV": 0.0}, "structure": {"cell": {"a": 4.336, "c": 24.426}, "sites": [["Bi", "2d", "1/3", "2/3", 0.1502], ["Bi", "2d", "1/3", "2/3", 0.4154], ["Si", "1a", 0, 0, 0], ["Te", "1b", 0, 0, 0.5], ["Te", "2c", 0, 0, 0.2217], ["Te", "2d", "1/3", "2/3", 0.6559], ["Te", "2d", "1/3", "2/3", 0.936]], "relaxed_in": "r²SCAN+rVV10", "starting_structure": "a calculated one from the Alexandria database"}, "ground_state": {"method": "r²SCAN+rVV10", "program": "dft", "energy_above_hull_meV_per_atom": 76, "band_gap_eV": 0.75, "band_gap_with_spin_orbit_eV": 0.0, "magnetic_order": "none"}, "notes_on_the_results": {"notes": ["With the coupling, any gap is under 0.05 eV."]}, "run_times": {"this_property": ["HSE06 single point with band energies, 3 runs (12 atoms, bands at 4 k-points): from 20 s (16 k-points) to 32 s (36 k-points) on 16 vCPUs (AMD EPYC), summing to 80 s.", "HSE06+SOC single point with band energies (12 atoms, 25 k-points, bands at 1 k-point): 4.8 min on 16 vCPUs (AMD EPYC).", "Together these used 98 vCPU-minutes."]}}